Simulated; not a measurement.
{"formula": "Sb2Te3", "space_group": "C2/m", "property": "band gap", "method": {"name": "HSE06, without phonons or spin–orbit coupling, but for the values that name the coupling", "program": "dft"}, "notes": ["HSE06's band edges were sought on its k-mesh, at points where the ground state's bands lie at or near their edges, and where its own levels pointed to a narrower gap. So a place that symmetry doesn't fix is usually taken from those bands, and is only rough.", "The change that spin–orbit coupling makes to the gap is from HSE06 made self-consistent with it.", "In our tests on 16 gaps under 4 eV, HSE06 with the coupling was 0.2 eV narrower than measured on average, and it can be 1 eV narrower in an ionic crystal.", "Coordinates of k are in the reciprocal axes of the conventional cell.", "The remaining notes are on the crystal's structure and ground state.", "A crystal with this formula and space group has been made, but this one began from another, predicted structure, and needn't have the same arrangement of atoms.", "The ground state's two gaps alone don't show whether spin–orbit coupling has inverted the bands."], "values": {"band_gap_eV": 0.58, "gap_type": "indirect", "valence_top_at": "near k = (0.32, 0, −0.4)", "conduction_bottom_at": "zone-boundary point k = (1, 0, 0)", "least_direct_gap_eV": 0.78, "least_direct_gap_at": "near k = (1, 0.17, 0)", "band_gap_with_spin_orbit_eV": 0.42, "least_direct_gap_with_spin_orbit_eV": 0.57}, "measured": ["Measured on Sb2Te3 (rhombohedral, R-3m): band gap 0.3 eV.", "Measured on Sb2Te3 (phase not stated): band gap 0.3 eV (thermal gap, slowly crystallized samples; zero gap also reported)."], "structure": {"cell": {"a": 15.027, "b": 4.264, "c": 10.442, "beta": 95.76}, "sites": [["Sb", "4i", 0.1138, 0, 0.4514], ["Sb", "4i", 0.3021, 0, 0.8606], ["Te", "4i", 0.1225, 0, 0.9608], ["Te", "4i", 0.2798, 0, 0.3412], ["Te", "4i", 0.4718, 0, 0.7117]], "relaxed_in": "r²SCAN+rVV10", "starting_structure": "a calculated one from the Alexandria database"}, "ground_state": {"method": "r²SCAN+rVV10", "program": "dft", "energy_above_hull_meV_per_atom": 0, "band_gap_eV": 0.36, "band_gap_with_spin_orbit_eV": 0.24, "magnetic_order": "none"}, "notes_on_the_results": {"on_the_method": {"known_error": "In our tests on 27 semiconductors to which it gave under 1 eV, HSE06 missed the measured gap by 0.2 eV on average."}}, "run_times": {"this_property": ["HSE06 single point with band energies, 3 runs (10 atoms): from 26 s (15 k-points, bands at 12 k-points) to 68 s (60 k-points, bands at 11 k-points) on 16 vCPUs (AMD EPYC), summing to 2.2 min.", "HSE06+SOC single point with band energies, 4 runs (10 atoms, 30 k-points): from 4.4 min (bands at 4 k-points) to 6.2 min (bands at 11 k-points) on 16 vCPUs (AMD EPYC), summing to 21 min.", "Together these used 6.3 vCPU-hours."]}}